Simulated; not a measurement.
{"formula": "Sc2VO5", "space_group": "Pna2_1", "property": "surface energy and band edges", "of": {"face": "(1 2 0)", "termination": "O, with O at 0.68 Å and 2 Sc at 0.99 Å beneath it as cut"}, "method": {"name": "r²SCAN+U (U = 1 eV on V) on a slab", "program": "dft"}, "notes": ["The cut isn't flat, but goes round some atoms.", "The cut breaks 11.5 Sc–O (2.02 to 2.37 Å) and 5.8 V–O (2.02 to 2.24 Å) bonds per nm², for the two new faces together.", "In the slab, the orbitals that have a U started from the crystal's own filling. The free atoms were slightly shaken. The outer ions' other fillings weren't searched, and one may lie lower.", "The slab is bare and stoichiometric. A learned potential (PET-OMat) chose its cut and starting positions, from which r²SCAN+U relaxed it.", "The remaining notes are on the crystal's structure and ground state.", "r²SCAN+U can choose the wrong magnetic order, or give one to a crystal that really has none.", "A U can give moments to a compound with one d electron that really has none, as it does the metal SrVO₃, and VO₂, whose ions really pair.", "With a U, an order of the d orbitals can distort a crystal far more than it really does."], "caution": "Some of these results are doubtful; see the notes after them.", "values": {"surface_energy_J_per_m2": null, "ionisation_energy_eV": null, "electron_affinity_eV": null}, "structure": {"cell": {"a": 7.054, "b": 14.578, "c": 3.425}, "sites": [["Sc", "4a", 0.0763, 0.0923, 0], ["Sc", "4a", 0.1493, 0.7333, 0.002], ["V", "4a", 0.1242, 0.4265, 0.0249], ["O", "4a", 0.0767, 0.4545, 0.5065], ["O", "4a", 0.0828, 0.1839, 0.4992], ["O", "4a", 0.1115, 0.6523, 0.5008], ["O", "4a", 0.1462, 0.0051, 0.5019], ["O", "4a", 0.2116, 0.8309, 0.4975]], "relaxed_in": "r²SCAN+U (U = 1 eV on V)", "starting_structure": "a calculated one from the Alexandria database", "slab": {"atoms": 96, "thickness_A": 15.2, "surface_cell": {"a": 3.43, "b": 20.29, "gamma": 90.0}}}, "ground_state": {"method": "r²SCAN+U", "program": "dft", "energy_above_hull_meV_per_atom": 32, "magnetic_order": "ferromagnetic", "kind_of_order_is_decided_in_this_method": false}, "notes_on_the_results": {"notes": ["The slab, or the cell that it's set against, may not have kept the crystal's state of spins and orbitals. So its figures are unreliable, and none is given as a value.", "The remaining notes are on the crystal's structure and ground state.", "The crystal's relaxation began in space group Pnma with 32 atoms in the primitive cell, and didn't keep that symmetry.", "Another structure of this formula, one from the Materials Project in space group C2, lies 29 meV per atom below the crystal.", "The magnetic order is undecided, since the lowest states are too close to rank with confidence."], "on_the_method": {"known_error": "None applies, since it gives no value."}}, "run_times": {"this_property": ["The learned potential PET-OMat, first guess at the structure, which DFT may not use (32 atoms): 13 s on 4 vCPUs (AMD EPYC).", "The learned potential PET-OMat, screening and relaxations of candidate slabs, 4 runs: from 1.9 min (at most 96 atoms, 1 face) to 11 min (at most 200 atoms, 8 faces) on 16 vCPUs (AMD EPYC), summing to 20 min.", "r²SCAN+U relaxation in a fixed cell, 6 runs (spin-polarised): from 1.8 min (32 atoms, 108 k-points, 7 steps) to 11 min (96 atoms, 14 k-points, cell with vacuum, 8 steps) on 16 vCPUs (AMD EPYC), summing to 23 min.", "r²SCAN+U single point, 6 runs (spin-polarised): from 31 s (32 atoms, 108 k-points) to 3.7 min (96 atoms, 18 k-points, cell with vacuum) on 16 vCPUs, summing to 8.7 min.", "r²SCAN+U single point with band energies (32 atoms, 72 k-points, bands at 1 k-point, spin-polarised): 21 s on 16 vCPUs (AMD EPYC).", "r²SCAN+U single point with band energies (32 atoms, 24 k-points, bands at 1 k-point, spin-polarised): 54 s on 4 vCPUs (Intel Xeon).", "HSE06 single point with band energies (32 atoms, 24 k-points, bands at 6 k-points, spin-polarised): 2.2 min on 16 vCPUs (AMD EPYC).", "Together these used 15 vCPU-hours.", "These runs were for 3 cuts of its faces together."]}}